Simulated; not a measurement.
{"formula": "Ga3Al2P3S3", "space_group": "Pmm2", "property": "large polarons", "method": {"name": "r²SCAN, by Fröhlich's model and Feynman's solution of it, from the band masses, the Born charges and the vibrations at Γ", "program": "dft", "known_error": "In our tests on six simple semiconductors and halides, the electrons' coupling lay within 20% of the value that follows from measurements in five (listed by Devreese, arXiv:cond-mat/0004497) and was half of it in CuCl (whose measured phonon we took from memory), and holes, edges of d or f bands and compounds of Pb, Bi or Po weren't tested."}, "notes": ["Masses are in electron masses, at the polar phonons' energy from each band edge, and α is the Fröhlich coupling. The model leaves out short-range forces, which can trap a carrier whatever its α.", "Here k is in the reciprocal vectors of the cell that is given.", "The remaining notes are on the crystal's structure and ground state.", "The gap in r²SCAN is typically 20 to 30% too narrow, by our tests."], "structure": {"cell": {"a": 3.784, "b": 11.364, "c": 5.423}, "sites": [["Ga", "1a", 0, 0, 0], ["Ga", "2h", 0.5, 0.1678, 0.492], ["Al", "2g", 0, 0.344, 0.9824], ["P", "1c", 0.5, 0, 0.7445], ["P", "2g", 0, 0.1737, 0.2393], ["S", "1b", 0, 0.5, 0.2175], ["S", "2h", 0.5, 0.3362, 0.7348]], "relaxed_in": "r²SCAN", "starting_structure": "a calculated one, made by putting other elements into a structure from the Materials Project or the Crystallography Open Database and relaxing it with the learned potential PET-OMat"}, "values": {"electron_frohlich_coupling": 0.563, "electron_polaron_binding_meV": 25, "electron_polaron_mass_m_e": 0.55, "hole_frohlich_coupling": 1.21, "hole_polaron_binding_meV": 56, "hole_polaron_mass_m_e": 1.8, "mean_longitudinal_polar_phonon_meV": 44}, "ground_state": {"method": "r²SCAN", "program": "dft", "energy_above_hull_meV_per_atom": 37, "magnetic_order": "none"}, "notes_on_the_results": {"notes": ["ε∞ is 6.55 and ε₀ is 9.19, and 1/ε∞ − 1/ε₀, as a mean over directions, is 0.0437. The longitudinal polar modes that screen most lie between 15 and 67 meV. One mean stands for them only roughly.", "Electrons, at the zone-boundary point k = (0.5, 0.5, 0): the conductivity mass is 0.49, and α uses ⟨√m⟩² = 0.49. Summed over the polar modes, α is 0.56, and with a mean phonon of 43 meV the length √(ħ/2mω) is 13.4 Å. The polaron is bound by 24.6 meV, and its mass is 0.55. Another valley at Γ, 0.08 eV further from the gap, is left out.", "Holes, at Γ: the conductivity mass is 1.2, and α uses ⟨√m⟩² = 2.5. Summed over the polar modes, α is 1.21, and with a mean phonon of 45 meV the length √(ħ/2mω) is 5.8 Å. That is only a few atomic spacings, so the model's values are rough. The polaron is bound by 56.1 meV, and its mass is 1.8. With the band's anisotropy, the coupling adds to the polaron's mass, to first order, as α = 2.14 would in a round band. By direction and band, the masses run from about 0.46 to 16 or more, so one mass stands for them only roughly.", "Each band within 0.12 eV of an edge is calculated out to 0.4 Å⁻¹ from it, and interpolated smoothly between the calculated directions. The conductivity mass is from the carriers' mean squared speed in those bands, by Boltzmann's weights. Their kT is set to two fifths of the phonons' energy, so that a parabolic band's current would be carried at that energy.", "For the coupling and the range of masses, a band is taken as a parabola in each direction, which understates α and the polaron's mass where it flattens further out. Where it doesn't reach the phonons' energy, the parabola is fitted where it comes nearest to that, and is rough. In the coupling, a split-off band counts by its Boltzmann factor at 300 K, or is left out if it's over 0.04 eV away and flat in some direction. A polaron's mass is the conductivity mass times the factor that Feynman's whole solution gives for the ellipsoid that best fits its band."]}, "run_times": {"this_property": ["r²SCAN DFPT Γ-point phonons, permittivity and Born charges with their ground state (11 atoms, 64 k-points, further k-points of its own for the field's response): 59 s on 16 vCPUs (Intel Xeon).", "r²SCAN single point with band energies, 7 runs (11 atoms, 40 k-points): from 8 s (bands at 10 k-points) to 18 s (bands at 16 k-points) on 4 vCPUs, summing to 79 s.", "r²SCAN single point with band energies, 7 runs (11 atoms, 40 k-points): from 14 s (bands at 20 k-points) to 51 s (bands at 169 k-points) on 4 vCPUs (Intel Xeon), summing to 2.8 min.", "Together these used 32 vCPU-minutes."]}}